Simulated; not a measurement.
{"formula": "FeNiGe4", "space_group": "I4/mcm", "property": "optical response and colour of a metal", "method": {"name": "r²SCAN", "program": "dft", "known_error": "In our tests on 21 metals, its reflectance near 633 nm missed the measured one by 4 percentage points in the median, but by 19 to 28 in copper, TiN and AuAl₂, and in an earlier test by 38 in VN."}, "notes": ["The spectrum is that of independent particles, without local fields or spin–orbit coupling. The free electrons' damping isn't calculated, but taken as 0.1 eV. The transitions between bands are smeared by 0.1 eV, and their lifetimes, which would smooth peaks and dips, are left out.", "A reflectance is a flat surface's at normal incidence, and the colour is that of its mirror reflection in daylight. They and ε are means over polarisations. The film is free-standing and has that mean ε, and the sunlight is AM1.5G. The sphere is far smaller than the wavelength, and a value for a range is a mean over photon energy. The dip is the lowest clear local minimum from 390 to 750 nm, and its place is only rough.", "These are the figures of the magnetic order that is given, and can change much with that order. The plasma energy and colour can be far off if the moments are false.", "The lowest plasmon is taken as the first energy at which ε₁ rises through zero with an ε₂ under 2, or under 5 if that zero is sharp. The strongest peak of energy loss can lie far higher. Over 8 eV ε₁ often grazes zero, so the plasmon can be many eV wide, and another zero could have counted. Its energy hasn't been tested against measurement.", "The remaining notes are on the crystal's structure and ground state.", "r²SCAN puts the magnetic metals Cr, Fe and Co too low in energy beside many of their compounds, so one that has been made can seem unstable, most of all where that element is among its competing phases.", "r²SCAN can give a metal moments that are too large, or that the real one lacks, and can choose the wrong order."], "structure": {"cell": {"a": 5.777, "c": 10.377}, "sites": [["Fe", "4a", 0, 0, 0.25], ["Ni", "4c", 0, 0, 0], ["Ge", "16l", 0.1564, 0.6564, 0.1283]], "relaxed_in": "r²SCAN", "starting_structure": "a calculated one from the Alexandria database"}, "values": {"unscreened_plasma_energy_of_free_electrons_eV": 2.92, "polarisation_of_plasmon_and_onset": "none, as they are those of the mean ε", "lowest_plasmon_eV": 18.55, "interband_onset_eV": null, "reflectance_percent": {"450 nm": 55, "550 nm": 56, "633 nm": 58, "650 nm": 59}, "permittivity_at_633_nm": {"ε1": 1.7, "ε2": 27}, "dip_in_reflectance": {"wavelength_nm": 470, "reflectance_percent": 53}, "interband_ε2": {"0.5 eV": 69, "0.75 eV": 53, "1 eV": 48, "1.25 eV": 42, "1.5 eV": 43, "2 eV": 27, "3 eV": 23, "5 eV": 14}, "colour_CIELAB": {"L*": 80, "a*": 1, "b*": 2, "C*": 2}, "sunlight_absorbed_by_an_opaque_piece_percent": 40, "daylight_through_a_10_nm_film_percent": 17, "width_of_hyperbolic_range_eV": 0.0, "absorption_of_a_small_sphere_in_water_um2_per_um3": {"400 to 700 nm": 10, "700 to 1350 nm": 3.2}, "mean_interband_ε2_from_800_to_2500_nm": 49}, "ground_state": {"method": "r²SCAN", "program": "dft", "energy_above_hull_meV_per_atom": 178, "magnetic_order": "antiferromagnetic"}, "notes_on_the_results": {"notes": ["The mean ε₁ first rises through zero at 0.49 eV, but with an ε₂ of 79 that is too damped to count as a plasmon. The lowest zero that is sharp, or has little loss, is the plasmon at 18.55 eV.", "The mean ε₂ of the transitions between bands is already over 1 at 0.3 eV, the lowest energy that is looked at, so no onset is given. A clear window, in which it stays under 1 just above the plasmon, is looked for only where the plasmon lies under 5 eV.", "At 633 nm, by axis, ε is −2.9 + 26i across c and 11 + 28i along c. Depending on the polarisation, it reflects 60% across c and 55% along c, a contrast of 5 points.", "The absorption of a small sphere of it in water has no strong, clear peak between 0.5 and 5 eV, but rises to 36 μm² per μm³ by 5 eV. The sphere's plasmon needs ε₁ near −3.5 and a small ε₂.", "From 1.57 eV to 2.15 eV, ε₁ is negative for one polarisation and positive for another, and that is the widest of several such stretches. But to count as hyperbolic it has to be larger in size than ε₂ in both, and no such range is 0.05 eV wide. Within that stretch it comes nearest at 1.84 eV, where ε is −5.8 + 31i across c and 8.6 + 29i along c."]}, "run_times": {"this_property": ["r²SCAN single point with independent-particle optics (12 atoms, 600 k-points, 167 bands, k·p interpolation between the k-points, spin-polarised): 2.5 min on 16 vCPUs (Intel Xeon)."]}}